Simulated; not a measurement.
{"material": "amorphous Zr₆₁Ta₃₃Nb₆ oxide", "nominal_atomic_percent": {"Nb": 1.88, "O": 68.7, "Ta": 10.33, "Zr": 19.09}, "how_its_cells_were_made": "The learned potential PET-MAD-S 1.6 cooled 6 melts of about 99 atoms (starting temperature 4100 to 4300 K) at 89 to 94 K/ps, with its pressure corrected to DFT's, to 45% of their starting temperature, and then to 300 K in a few ps. VASP, in r²SCAN+rVV10 without spin, then relaxed each glass's atoms and volume at 0 K. Springs kept the hot anions from pairing. So fast a quench leaves more disorder than a real glass has, and the composition may really crystallise or unmix.", "cell": "Number 4 of 6. One cell's values scatter about the glass's.", "atoms_in_the_cell": {"Nb": 1, "O": 68, "Ta": 11, "Zr": 19}, "structure": {"method": "A learned potential's quench, last relaxed in r²SCAN+rVV10 by our DFT code.", "cubic_cell_side_angstrom": 10.761, "positions_angstrom": {"Nb": [[9.03, 5.91, 0.96]], "O": [[3.8, 7.67, 6.04], [9.06, 9.71, 5.25], [1.61, 1.31, 6.47], [5.4, 7.07, 0.27], [6.08, 0.6, 7.45], [9.52, 2.54, 7.06], [7.62, 7.07, 4.05], [2.93, 9.91, 5.16], [5.99, 1.78, 9.93], [7.93, 1.37, 5.46], [0.95, 3.89, 7.35], [3.11, 10.76, 2.94], [0.79, 7.75, 4.58], [3.61, 5.19, 3.82], [5.88, 5.55, 2.5], [10.73, 10.61, 7.86], [6.09, 5.4, 5.08], [8.45, 0.34, 7.55], [2.38, 7.48, 9.6], [4.21, 1.86, 5.27], [6.45, 3.23, 3.89], [0.53, 3.58, 1.77], [8.62, 4.5, 5.03], [6.62, 2.03, 1.6], [2.35, 9.62, 7.66], [7.59, 10.29, 2.21], [2.02, 8.88, 1.45], [3.73, 4.97, 6.32], [10.71, 6.6, 0.63], [4.85, 8.84, 8.41], [9.98, 9.56, 0.0], [9.36, 5.93, 2.88], [9.24, 4.19, 10.6], [6.11, 3.32, 6.7], [10.53, 2.57, 4.87], [8.04, 7.54, 1.3], [4.78, 9.97, 0.5], [1.02, 4.7, 9.79], [7.22, 9.77, 10.08], [7.93, 4.3, 1.76], [7.95, 8.62, 7.69], [10.15, 7.87, 8.88], [0.71, 0.74, 1.76], [3.08, 2.52, 0.67], [8.0, 2.88, 8.92], [9.53, 5.03, 7.72], [9.45, 7.03, 6.12], [5.98, 4.18, 10.24], [3.65, 0.84, 9.62], [8.84, 1.42, 0.18], [1.66, 10.19, 10.14], [3.51, 4.57, 10.07], [0.76, 5.08, 4.91], [4.53, 6.22, 8.39], [6.96, 6.19, 7.81], [0.66, 0.29, 4.32], [3.54, 2.89, 8.22], [6.03, 10.62, 4.44], [5.35, 8.3, 2.7], [0.73, 2.03, 9.53], [2.13, 2.43, 3.63], [6.09, 8.38, 5.76], [2.53, 5.72, 1.41], [7.92, 6.3, 9.93], [1.93, 6.56, 7.2], [10.26, 9.1, 2.75], [9.2, 1.55, 2.93], [3.11, 7.73, 3.6]], "Ta": [[7.36, 2.13, 7.27], [1.93, 4.22, 0.58], [3.13, 8.05, 7.96], [0.36, 2.15, 3.01], [4.32, 2.77, 9.89], [7.48, 5.21, 3.57], [10.25, 4.18, 5.92], [7.62, 2.84, 0.23], [8.89, 6.84, 7.85], [2.62, 1.01, 4.88], [6.04, 5.98, 9.66]], "Zr": [[10.13, 0.72, 6.05], [10.18, 3.4, 8.96], [6.57, 8.86, 1.17], [2.34, 6.33, 5.07], [2.56, 4.82, 8.13], [4.24, 6.52, 2.27], [7.25, 10.02, 6.14], [4.65, 9.07, 4.44], [9.49, 10.69, 1.57], [9.46, 7.81, 4.2], [4.78, 3.78, 4.96], [9.11, 9.76, 8.93], [5.49, 6.54, 6.5], [2.91, 0.01, 0.86], [0.88, 8.26, 10.63], [1.5, 9.26, 3.41], [5.48, 10.5, 9.33], [1.77, 0.71, 8.48], [7.14, 1.36, 3.44]]}}, "density": {"method": "The volume that VASP's r²SCAN+rVV10 gave after the learned potential's quench.", "known_error": "It was 4% from the measured density (root mean square) in 45 oxide glasses and dense films.", "g_per_cm3": 6.54}, "thermal_conductivity": {"method": "Calculated by the harmonic theory of Allen and Feldman, in r²SCAN+rVV10 without spin, by our plane-wave PAW DFT code. That relaxed the cell's atoms again at its volume, to 0.003 eV/Å, and found its force constants by perturbation theory, at 500 eV and Γ. They were interpolated to 4×4×4 wavevectors, with the long-ranged forces of the Born charges. A mode's diffusivity sums its couplings to the others by the heat flux, and we gave that sum's delta function a Gaussian's standard deviation of 1.1 meV, which is four spacings of the lower half of the modes. The modes have Bose–Einstein statistics, and the structure is frozen at every temperature. Anharmonicity, the long free paths of sound waves, any electrons' heat and a film's interfaces are left out.", "known_error": "It usually reads low, and it failed its check on films. For about 55 bulk oxide glasses at room temperature, it gave a median 0.8 of the measured value, and 0.65 to 1.1 for eight in ten. About a quarter of those were measured as diffusivities, which we multiplied by our own heat capacities. For 19 oxide and nitride films the median was 0.8 too, but that range was 0.5 to 1.6, and it predicted the changes between one laboratory's films no better than assuming none. In–Zn and In–Ga–Zn oxides read 0.45 to 0.75, and no oxide of Hf or Zr could be checked. Other temperatures are nearly unchecked, and the cold values can be much lower still, as Si₃N₄'s was at 100 K.", "at_300_k_w_per_m_k": 0.87, "along_x_y_and_z_at_300_k_w_per_m_k": [0.881, 0.848, 0.881], "by_temperature_w_per_m_k": {"100 K": 0.404, "150 K": 0.578, "200 K": 0.708, "250 K": 0.802, "300 K": 0.87, "400 K": 0.956, "500 K": 1.0, "600 K": 1.03}}, "dielectric_response": {"method": "Perturbation theory in r²SCAN+rVV10 by our DFT code, on a shifted 2×2×2 mesh, with the ions' part from the harmonic modes at Γ. One soft mode can dominate that part in a cell.", "known_error": "These weren't themselves checked against measurements. In 356 oxide cells both constants were a median 2% above those of a method in VASP, whose static constant erred by about 25% against measured oxides. That one was 1.6 to 1.8 times too high for five of nine films with much La or Zr, and only 0.4 to 0.6 of the four highest measured constants, those of Nb₂O₅, SrTa₂O₆, LaLuO₃ and a bismuth borate.", "electronic_dielectric_constant": 4.68, "static_dielectric_constant": 21.0, "mean_born_charges_e": {"Nb": 6.09, "O": -2.54, "Ta": 5.87, "Zr": 5.37}}, "run_times": ["r²SCAN+rVV10 relaxation, perturbation theory with a field and Allen–Feldman sums in our DFT code (99 atoms): 636 s on 16 vCPUs (AMD EPYC)."]}